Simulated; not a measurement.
{"formula": "AgInGeSe4", "space_group": "I-4", "property": "Seebeck coefficient against doping and temperature", "of": {"carriers": "holes"}, "method": {"name": "Boltzmann equation at a constant relaxation time, on HSE06's bands with spin–orbit coupling, as our own script fitted them to its levels and r²SCAN's", "program": "The DFT code and BoltzTraP2 26.3.1", "known_error": "In our only tests with gaps over 1 eV in r²SCAN, on three oxides and TiCoSb, whose gaps reach 2.2 eV, it fell short of all 14 measured coefficients, typically by a third."}, "notes": ["BoltzTraP2 interpolated the bands from 164 k-points that symmetry leaves distinct, and misses further points near the edges by about 1 meV.", "Each mass is that of one parabolic band with as many holes and the same conductivity or Seebeck coefficient.", "The values without an axis are for grains of all orientations side by side.", "While one sign of carrier conducts, the coefficient depends on how the relaxation time changes with energy, and not on its length. The second set of values has scattering in proportion to the density of states, which in doped crystals missed measurements by more, nearly always falling short, and sometimes had the wrong sign.", "Doping only moves the Fermi level in the static crystal's bands, which is crude at 10²¹ per cm³. Phonon drag and polarons are left out, and whether the crystal can be so doped or so heated isn't calculated.", "The remaining notes are on the crystal's structure and ground state.", "r²SCAN+rVV10 puts Cu's and Ag's filled d levels too high, so such a compound's gap is typically 0.6 to 1.1 eV too narrow, and can close."], "caution": "Some of these results are doubtful; see the notes after them.", "structure": {"cell": {"a": 6.02, "c": 10.547}, "sites": [["Ag", "2a", 0, 0, 0], ["In", "2b", 0, 0, 0.5], ["Ge", "2c", 0, 0.5, 0.25], ["Se", "8g", 0.2435, 0.2524, 0.356]], "relaxed_in": "r²SCAN+rVV10", "starting_structure": "a calculated one from the Alexandria database"}, "values": {"net_doping_per_cm3": [1e+18, 1e+19, 1e+20, 1e+21], "seebeck_coefficient_microvolt_per_K": {"300 K": [443, 262, 158, 107], "600 K": [672, 476, 300, 157], "900 K": [759, 561, 367, 188]}, "seebeck_coefficient_with_scattering_by_density_of_states_microvolt_per_K": {"300 K": [325, 140, 20, 9], "600 K": [485, 289, 115, 27], "900 K": [591, 394, 204, 65]}, "seebeck_coefficient_by_axis_microvolt_per_K": {"a": {"300 K": [434, 254, 153, 102], "600 K": [661, 466, 292, 152], "900 K": [752, 555, 361, 184]}, "c": {"300 K": [474, 290, 172, 116], "600 K": [696, 500, 319, 168], "900 K": [774, 576, 380, 196]}}, "conductivity_over_relaxation_time_1e18_per_ohm_m_s": {"300 K": [0.036, 0.33, 2.4, 19], "600 K": [0.021, 0.21, 1.9, 16], "900 K": [0.015, 0.15, 1.5, 13]}, "conductivity_over_relaxation_time_by_axis_1e18_per_ohm_m_s": {"a": {"300 K": [0.042, 0.38, 2.6, 19], "600 K": [0.022, 0.22, 2.0, 16], "900 K": [0.015, 0.15, 1.5, 13]}, "c": {"300 K": [0.025, 0.24, 2.0, 18], "600 K": [0.018, 0.18, 1.8, 15], "900 K": [0.014, 0.14, 1.4, 13]}}, "fermi_level_below_the_valence_band_top_eV": {"300 K": [-0.06, 0.0, 0.08, 0.2], "600 K": [-0.23, -0.11, 0.02, 0.17], "900 K": [-0.44, -0.26, -0.08, 0.12]}, "conductivity_mass_in_electron_masses": {"300 K": [0.78, 0.84, 1.2, 1.5], "600 K": [1.3, 1.4, 1.5, 1.8], "900 K": [1.9, 1.9, 1.9, 2.2]}, "seebeck_mass_in_electron_masses": {"300 K": [0.68, 0.75, 1.4, 3.9], "600 K": [2.0, 2.0, 2.4, 3.3], "900 K": [2.6, 2.6, 2.7, 2.9]}, "highest_power_factor_over_relaxation_time_1e10_W_per_m_K2_s": {"300 K": 22, "600 K": 39, "900 K": 45}, "doping_at_that_power_factor_per_cm3": {"300 K": 1e+21, "600 K": 1e+21, "900 K": 1e+21}, "seebeck_coefficient_at_that_power_factor_microvolt_per_K": {"300 K": 107, "600 K": 157, "900 K": 188}, "gap_of_these_bands_eV": 1.92}, "ground_state": {"method": "r²SCAN+rVV10", "program": "dft", "energy_above_hull_meV_per_atom": 19, "magnetic_order": "none"}, "notes_on_the_results": {"notes": ["The bands are r²SCAN's, corrected by a fit to HSE06's own levels at 45 k-points. Near the edges the fit misses a point that is left out of it by about 2 meV, on average.", "The bands have a gap of 1.92 eV, against a gap of 1.39 eV in r²SCAN with spin–orbit coupling.", "Within 0.3 eV of their top, the valence bands have maxima at Γ (one valley), at Γ (one valley, 0.12 eV lower) and at the zone-boundary point k = (0.5, 0.5, 0) (2 valleys, 0.19 eV lower). Here k is in the reciprocal axes of the conventional cell. Valleys with a barrier of under 15 meV between them count as one.", "The highest power factor is sought among the dopings of 10¹⁷ to 10²¹ per cm³ that give the coefficient the carriers' own sign, and leave the Fermi level within 0.5 eV of the gap. At 300, 600 and 900 K it is still rising at one of those limits.", "The remaining notes are on the crystal's structure and ground state.", "The crystal lies 19 meV per atom above another structure of this formula, one from the Materials Project in space group I-4 too but with its atoms arranged differently."]}, "run_times": {"this_property": ["r²SCAN single point, 2 runs (7 atoms): 11 s (200 k-points) and 12 s (4×4×4 k-mesh) on 4 vCPUs (AMD EPYC).", "r²SCAN single point with band energies, 2 runs (7 atoms, 4×4×4 k-mesh): 7 s (bands at 3 k-points) and 13 s (bands at 44 k-points) on 4 vCPUs (AMD EPYC).", "r²SCAN+SOC single point with band energies, 4 runs (7 atoms, 4×4×4 k-mesh): from 23 s (bands at 26 k-points) to 39 s (bands at 71 k-points) on 16 vCPUs (Intel Xeon), summing to 2.0 min.", "r²SCAN+SOC single point with band energies, 3 runs (7 atoms, 4×4×4 k-mesh): from 19 s (bands at 3 k-points) to 38 s (bands at 5 k-points) on 4 vCPUs (Intel Xeon), summing to 85 s.", "Gaussian-process model of a hybrid's correction to the bands, 3 runs: 1 to 2 s each on 4 vCPUs (AMD EPYC), summing to 5 s.", "HSE06+SOC single point with band energies, 2 runs (7 atoms, 16 k-points, light settings): 2.8 min (bands at 18 k-points) and 4.1 min (bands at 22 k-points) on 16 vCPUs (Intel Xeon).", "BoltzTraP2, band interpolation and Boltzmann transport (7 atoms, 12 bands, 164 irreducible k-points): 15 s on 4 vCPUs (AMD EPYC).", "BoltzTraP2, band interpolation and search for valleys (7 atoms, 12 bands, 164 irreducible k-points): 9 s on 4 vCPUs (AMD EPYC).", "Together these used 2.6 vCPU-hours."]}}